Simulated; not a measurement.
{"formula": "Tm2CuB4O10", "space_group": "P2_1/c", "property": "lattice thermal conductivity", "of": {"temperature_K": 600}, "method": {"name": "the phonons' Boltzmann equation with three-phonon, four-phonon and isotope scattering but none by spins, and wave-like tunnelling between branches, on forces from r²SCAN", "program": "Our DFT code, phono3py 4.13 and FourPhonon 1.3, with our own scripts for the force constants", "known_error": "In our test of r²SCAN near 300 K on 44 crystals that are bonded in three dimensions, it lay typically 13% above single crystals' measured values and 50% above polycrystals', and one in ten was off by a factor of 2. None of those was a metal or a magnet, or held hydrogen."}, "notes": ["The conductivity is a mean over directions, for the perfect lattice as it is at 0 K, whether or not that survives to this temperature.", "The force constants were fitted to the forces in 70 randomly displaced supercells, with Born charges found by perturbation theory in our DFT code with PBEsol+U, on the crystal as relaxed in that, with a U of 7 eV on Cu.", "The forces are those of the ferromagnetic state that was calculated, at 0 K. Heat that the spins carry is left out, and so is their scattering of phonons. That scattering would lower the lattice's part, above all where the spins are disordered. In our test at 300 K, MnF₂, MnO and MnTe, and NiO and Fe₂O₃ with a U, came out at 0.7 to 1.4 times their measured conductivities, but Cr₂O₃ at 3.4 times.", "The strongest bonds set the cubic forces' share, which says little of a loosely held atom.", "The carriers' medians are weighted by the heat that each mode carries, and that of the free path needn't be the product of the other two. These medians follow whichever modes still carry the heat, so more scattering can raise them.", "Branches are counted from the lowest at each wavevector.", "The phonons' mesh has 135 wavevectors, and a listed mode's share of the heat is that of all its equivalent wavevectors together. The modes nearest Γ also stand for the longer waves that the mesh misses, so their shares, and those of the lowest frequencies, depend on the mesh.", "Tunnelling between branches is in the conductivity, and is left out of the shares of the heat and of the medians.", "The 4f levels of Tm, which scatter phonons and hold heat in a real crystal, are left out.", "The heat capacity and the diffusivity too are the vibrations' alone.", "Wavevectors q are in the reciprocal axes of the conventional cell.", "Our tests of these vibrations against measurement had no crystal with a partly filled 4f shell in the core.", "The remaining notes are on the crystal's structure and ground state.", "Tm is calculated as trivalent, with its 4f electrons held in the core, so their moment and levels are left out. Its PAW file is pslibrary's, regenerated with an added f projector that was set by agreement with VASP.", "Tm's empty 4f level may really lie below the conduction band, and narrow the gap.", "r²SCAN can choose the wrong magnetic order, or give one to a crystal that really has none."], "caution": "Some of these results are doubtful; see the notes after them.", "structure": {"cell": {"a": 4.524, "b": 7.174, "c": 9.255, "beta": 90.26}, "sites": [["Tm", "4e", 0.0021, 0.1031, 0.6652], ["Cu", "2a", 0, 0, 0], ["B", "4e", 0.463, 0.7306, 0.0799], ["B", "4e", 0.4695, 0.0977, 0.163], ["O", "4e", 0.214, 0.5899, 0.3338], ["O", "4e", 0.2306, 0.6089, 0.0406], ["O", "4e", 0.3215, 0.5894, 0.6384], ["O", "4e", 0.3373, 0.1641, 0.3014], ["O", "4e", 0.3539, 0.222, 0.048]], "relaxed_in": "r²SCAN", "starting_structure": "a measured one from the Crystallography Open Database"}, "values": {"conductivity_W_per_m_K": 4.3, "conductivity_by_axis_W_per_m_K": null, "isotopically_pure_conductivity_W_per_m_K": 4.4, "conductivity_in_100_nm_grains_W_per_m_K": 3.4, "frequency_below_which_heat_is_carried_in_100_nm_grains_cm-1": {"50%": 86, "90%": 822}, "percent_of_heat_by_the_lowest_three_branches_in_100_nm_grains": 53, "lattice_thermal_diffusivity_mm2_per_s": 1.1, "isochoric_heat_capacity_MJ_per_m3_K": 3.95, "heat_carriers": {"median_free_path_nm": 26, "median_speed_km_per_s": 3.4, "median_lifetime_ps": 7.4, "percent_of_heat_capacity_that_carries_half_the_heat": 0.38}, "frequency_below_which_heat_is_carried_cm-1": {"50%": 65, "90%": 652}, "percent_of_heat_by_frequency_cm-1": {"0 to 100": 65, "100 to 200": 11, "200 to 300": 5, "300 to 400": 3, "400 to 500": 3, "500 to 600": 2, "600 to 700": 3, "700 to 800": 1, "800 to 900": 2, "900 to 1000": 1, "over 1000": 4}, "percent_of_heat_by_branch": {"1": 19, "2": 27, "3": 19, "4": 1, "5": 1, "6": 1, "7 to 102": 31}, "modes_that_carry_the_most_heat": [{"branch": 3, "at": "q = (1/9, 0, 0)", "equivalent_wavevectors": 2, "frequency_cm-1": 58, "speed_km_per_s": 6.8, "lifetime_ps": 21, "percent_of_heat": 8.1}, {"branch": 3, "at": "q = (0, 1/5, 0)", "equivalent_wavevectors": 2, "frequency_cm-1": 65, "speed_km_per_s": 6.3, "lifetime_ps": 14, "percent_of_heat": 5.7}, {"branch": 2, "at": "q = (0, 1/5, 0)", "equivalent_wavevectors": 2, "frequency_cm-1": 40, "speed_km_per_s": 4.0, "lifetime_ps": 27, "percent_of_heat": 4.5}, {"branch": 1, "at": "q = (1/9, 1/5, 0)", "equivalent_wavevectors": 4, "frequency_cm-1": 49, "speed_km_per_s": 3.5, "lifetime_ps": 19, "percent_of_heat": 4.1}, {"branch": 2, "at": "q = (1/9, 1/5, 0)", "equivalent_wavevectors": 4, "frequency_cm-1": 51, "speed_km_per_s": 3.7, "lifetime_ps": 17, "percent_of_heat": 4.1}, {"branch": 2, "at": "q = (0, 0, 1/3)", "equivalent_wavevectors": 2, "frequency_cm-1": 50, "speed_km_per_s": 3.9, "lifetime_ps": 14, "percent_of_heat": 3.3}, {"branch": 2, "at": "q = (1/9, 0, 0)", "equivalent_wavevectors": 2, "frequency_cm-1": 34, "speed_km_per_s": 4.0, "lifetime_ps": 23, "percent_of_heat": 3.1}, {"branch": 1, "at": "q = (0, 0, 1/3)", "equivalent_wavevectors": 2, "frequency_cm-1": 50, "speed_km_per_s": 3.7, "lifetime_ps": 14, "percent_of_heat": 2.8}], "heat_capacity_weighted_anharmonic_linewidth_percent_of_frequency": 2.6, "cubic_forces_at_classical_thermal_displacements_percent_of_harmonic": 16, "four_phonon_percent_of_heat_carrying_phonons_scattering": 8, "tunnelling_percent_of_conductivity": 23}, "ground_state": {"method": "r²SCAN", "program": "our DFT code", "energy_above_hull_meV_per_atom": 1, "magnetic_order_without_4f_moments": "ferromagnetic", "kind_of_order_is_decided_in_this_method": false}, "notes_on_the_results": {"notes": ["The values by direction aren't settled, since the mesh of phonons is too coarse for them.", "The conductivity would be 7% higher without four-phonon scattering, and unchanged in the relaxation-time approximation.", "Our own correction for the longest sound waves, which phono3py's mesh samples poorly, gives 15% of the conductivity.", "The grains' walls are taken to scatter every phonon. The conductivity in grains includes 1.0 W/(m K) of tunnelling, which was calculated again with the walls' scattering added to the modes' widths.", "Tunnelling isn't calculated again for the mean values without four-phonon scattering and with one isotope of each element, but is held at 1.0 W/(m K).", "By the fitted force constants, the lowest optical mode at Γ is 88 cm⁻¹, with 80% of its kinetic energy on Tm and 12% on Cu; and the lowest mode of the waves that double the cell, at q = (0, 0, 1/2), is 68 cm⁻¹, with 75% of its kinetic energy on Tm and 14% on O. A mode can be low because its atoms are heavy, so these shares needn't show which atom is held most loosely.", "A separate calculation of its harmonic spectrum, by frozen waves, found no imaginary mode at its own wavevectors.", "The remaining notes are on the crystal's structure and ground state.", "The magnetic order is undecided, since the lowest states are too close to rank with confidence.", "The gap depends on the order: in r²SCAN and on the same k-points, another state, with opposed spins and no net moment, has a gap that is 0.06 eV wider.", "Without a U, the gap in r²SCAN of a compound with moments on an open d shell can be several times too narrow."]}, "run_times": {"this_property": ["Drawing of randomly displaced supercells: 6 s on 4 vCPUs (AMD EPYC).", "Our DFT code, r²SCAN single point, 74 runs (spin-polarised): from 23 s (102 atoms, 8 k-points) to 99 s (170 atoms, 12 k-points) on 16 vCPUs, summing to 66 min.", "Our DFT code, PBEsol+U single point, 2 runs (34 atoms, 36 k-points, spin-polarised): 39 to 43 s each on 4 vCPUs (AMD EPYC).", "Our DFT code, PBEsol+U single point (34 atoms, 120 k-points, spin-polarised): 32 s on 16 vCPUs (AMD EPYC).", "Our DFT code, PBEsol+U search for the lowest filling of the orbitals (34 atoms, 8 k-points, spin-polarised, light settings): 17 s on 4 vCPUs (AMD EPYC).", "Our DFT code, PBEsol+U relaxation (34 atoms, 36 k-points, spin-polarised, 8 steps): 58 s on 16 vCPUs (AMD EPYC).", "Our DFT code, PBEsol+U single point with band energies, 3 runs (34 atoms, 120 k-points, spin-polarised): from 43 s (bands at 30 k-points) to 58 s (bands at 91 k-points) on 16 vCPUs (AMD EPYC), summing to 2.4 min.", "Our DFT code, PBEsol+U DFPT permittivity and Born charges with their ground state (34 atoms, 48 k-points, 96-point k-mesh for the field's response in a reduced basis, spin-polarised): 5.9 min on 16 vCPUs (AMD EPYC).", "phono3py and FourPhonon, phonon Boltzmann transport with three-phonon scattering and randomly sampled four-phonon processes, after a fit of force constants to given forces (34 atoms, 135 three-phonon q-points): 12 min on 16 vCPUs (AMD EPYC).", "Together these used 23 vCPU-hours."]}}